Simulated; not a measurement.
{"formula": "Fe3Te2Se", "space_group": "Cmm2", "property": "electric field gradients and quadrupole couplings", "method": {"name": "r²SCAN+rVV10", "program": "dft", "known_error": "In our tests on 74 crystals, none a known magnet or with a U, 83 quadrupole couplings lay typically 10% from the measured ones, but small ones can be far off, and in four salts with nearly degenerate d orbitals Fe's Mössbauer splittings were mostly 1.6 to 3 times too large."}, "notes": ["The gradients are for atoms at rest. Vzz is the tensor's principal value of largest size. A site's number counts its element's sites in the structure's order.", "Spin–orbit coupling is left out, which can move the gradients at and beside Te. In our tests it moved some heavy elements' by next to nothing, and Bi's in Bi₂Se₃ by over half.", "The gradients are those of the magnetic state, whose order, uneven filling of the orbitals or slight distortion can give a site a gradient or an asymmetry that the structure's symmetry forbids. Where it makes a site's atoms differ, the largest is given.", "The remaining notes are on the crystal's structure and ground state.", "In square sheets of Fe in tetrahedra, r²SCAN gives moments that are too large, and often a gap. Real crystals with such sheets are mostly metals, with smaller moments or, as in FeSe and LiFeAs, no magnetic order.", "r²SCAN+rVV10 can choose the wrong magnetic order, or give one to a crystal that really has none."], "caution": "Some of these results are doubtful; see the notes after them.", "structure": {"cell": {"a": 5.462, "b": 5.805, "c": 17.934}, "sites": [["Fe", "4c", 0.25, 0.25, 0], ["Fe", "4c", 0.25, 0.25, 0.3255], ["Fe", "4c", 0.25, 0.25, 0.651], ["Te", "2a", 0, 0, 0.2318], ["Te", "2a", 0, 0, 0.5575], ["Te", "2a", 0, 0, 0.9062], ["Te", "2b", 0, 0.5, 0.7448], ["Se", "2b", 0, 0.5, 0.0777], ["Se", "2b", 0, 0.5, 0.4032]], "relaxed_in": "r²SCAN+rVV10", "starting_structure": "a calculated one from the Materials Project"}, "values": {"sites": {"Fe1": {"Vzz_1e21_V_per_m2": -3.65, "asymmetry": 0.21, "Vzz_axis": "along a"}, "Fe2": {"Vzz_1e21_V_per_m2": -3.68, "asymmetry": 0.21, "Vzz_axis": "along a"}, "Fe3": {"Vzz_1e21_V_per_m2": -3.43, "asymmetry": 0.46, "Vzz_axis": "along a (towards a neighbouring Fe)"}, "Te1": {"Vzz_1e21_V_per_m2": -2.85, "asymmetry": 0.75}, "Te2": {"Vzz_1e21_V_per_m2": -4.08, "asymmetry": 0.23}, "Te3": {"Vzz_1e21_V_per_m2": 2.08, "asymmetry": 1.0}, "Te4": {"Vzz_1e21_V_per_m2": -2.78, "asymmetry": 0.1}, "Se1": {"Vzz_1e21_V_per_m2": -2.47, "asymmetry": 0.39}, "Se2": {"Vzz_1e21_V_per_m2": -2.46, "asymmetry": 0.37}}}, "ground_state": {"method": "r²SCAN+rVV10", "program": "dft", "energy_above_hull_meV_per_atom": 1, "magnetic_order": "antiferromagnetic"}, "notes_on_the_results": {"notes": ["By Löwdin's projections, Fe1's d orbitals hold 6.63 electrons, and dxy + dx²−y² − (dxz + dyz)/2 − dz² is −0.08, with z along the axis of Vzz; Fe2's d orbitals hold 6.63 electrons, and dxy + dx²−y² − (dxz + dyz)/2 − dz² is −0.08, with z along the axis of Vzz; Fe3's d orbitals hold 6.65 electrons, and dxy + dx²−y² − (dxz + dyz)/2 − dz² is −0.08, with z along the axis of Vzz. These counts move charge from anions to cations, so they compare only between sites with like neighbours, and to about 0.03 electron. A positive imbalance makes Vzz more positive, but uneven p orbitals, which aren't counted, often outweigh it.", "Where the asymmetry is near 1, Vzz's sign and axis say little.", "The remaining notes are on the crystal's structure and ground state.", "The crystal's relaxation began in space group P4mm with 12 atoms in the primitive cell, and didn't keep that symmetry.", "The ground state's band edges weren't searched for again with spin–orbit coupling, so its gap with that may be too wide."]}, "run_times": {"this_property": ["r²SCAN+rVV10 single point with electric field gradients (24 atoms, 96 k-points, spin-polarised): 5.3 min on 16 vCPUs (Intel Xeon).", "r²SCAN+rVV10 single point (24 atoms, 96 k-points, spin-polarised): 7.3 min on 16 vCPUs (Intel Xeon).", "Together these used 3.4 vCPU-hours."]}}